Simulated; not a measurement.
{"formula": "V4O7F5", "space_group": "P1", "property": "electric field gradients and quadrupole couplings", "method": {"name": "r²SCAN+U (U = 1 eV on V)", "program": "dft", "known_error": "In our tests on 74 crystals, none a known magnet or with a U, 83 quadrupole couplings lay typically 10% from the measured ones, but small ones can be far off, and in four salts with nearly degenerate d orbitals Fe's Mössbauer splittings were mostly 1.6 to 3 times too large."}, "notes": ["The gradients are for atoms at rest. Vzz is the tensor's principal value of largest size. A coupling is the size of eQVzz/h, for the isotope's tabulated quadrupole moment Q (Stone, IAEA, INDC(NDS)-0833, 2021). A site's number counts its element's sites in the structure's order.", "The gradients are those of the magnetic state, whose order, uneven filling of the orbitals or slight distortion can give a site a gradient or an asymmetry that the structure's symmetry forbids. Where it makes a site's atoms differ, the largest is given. An NQR line leaves out the hyperfine field of that order, which would split it.", "The remaining notes are on the crystal's structure and ground state.", "r²SCAN+U can choose the wrong magnetic order, or give one to a crystal that really has none.", "A U can give moments to a compound with one d electron that really has none, as it does the metal SrVO₃, and VO₂, whose ions really pair."], "caution": "Some of these results are doubtful; see the notes after them.", "values": {"sites": {"V1": {"Vzz_1e21_V_per_m2": -4.9, "asymmetry": 0.08, "Vzz_axis": "at 85° to its shortest bond (to O)", "isotope": "51V", "quadrupole_coupling_size_MHz": 6.16, "highest_NQR_line_MHz": 1.32}, "V2": {"Vzz_1e21_V_per_m2": 9.66, "asymmetry": 0.82, "Vzz_axis": "at 90° to its shortest bond (to O)", "isotope": "51V", "quadrupole_coupling_size_MHz": 12.1, "highest_NQR_line_MHz": 2.41}, "V3": {"Vzz_1e21_V_per_m2": -7.04, "asymmetry": 0.88, "Vzz_axis": "at 53° to its shortest bond (to O)", "isotope": "51V", "quadrupole_coupling_size_MHz": 8.86, "highest_NQR_line_MHz": 1.74}, "V4": {"Vzz_1e21_V_per_m2": 9.22, "asymmetry": 0.87, "Vzz_axis": "at 87° to its shortest bond (to O)", "isotope": "51V", "quadrupole_coupling_size_MHz": 11.6, "highest_NQR_line_MHz": 2.29}, "O1": {"Vzz_1e21_V_per_m2": -4.23, "asymmetry": 0.78, "isotope": "17O", "quadrupole_coupling_size_MHz": 2.62, "highest_NQR_line_MHz": 0.718}, "O2": {"Vzz_1e21_V_per_m2": -5.7, "asymmetry": 0.17, "isotope": "17O", "quadrupole_coupling_size_MHz": 3.53, "highest_NQR_line_MHz": 1.05}, "O3": {"Vzz_1e21_V_per_m2": -5.73, "asymmetry": 0.37, "isotope": "17O", "quadrupole_coupling_size_MHz": 3.55, "highest_NQR_line_MHz": 1.04}, "O4": {"Vzz_1e21_V_per_m2": -3.3, "asymmetry": 0.66, "isotope": "17O", "quadrupole_coupling_size_MHz": 2.04, "highest_NQR_line_MHz": 0.573}, "O5": {"Vzz_1e21_V_per_m2": -4.2, "asymmetry": 0.74, "isotope": "17O", "quadrupole_coupling_size_MHz": 2.6, "highest_NQR_line_MHz": 0.719}, "O6": {"Vzz_1e21_V_per_m2": -5.69, "asymmetry": 0.37, "isotope": "17O", "quadrupole_coupling_size_MHz": 3.52, "highest_NQR_line_MHz": 1.03}, "O7": {"Vzz_1e21_V_per_m2": 1.18, "asymmetry": 0.85, "isotope": "17O", "quadrupole_coupling_size_MHz": 0.728, "highest_NQR_line_MHz": 0.197}, "F1": {"Vzz_1e21_V_per_m2": 12.9, "asymmetry": 0.23}, "F2": {"Vzz_1e21_V_per_m2": 12.3, "asymmetry": 0.26}, "F3": {"Vzz_1e21_V_per_m2": 13.1, "asymmetry": 0.22}, "F4": {"Vzz_1e21_V_per_m2": 14.1, "asymmetry": 0.11}, "F5": {"Vzz_1e21_V_per_m2": 11.2, "asymmetry": 0.23}}}, "structure": {"cell": {"a": 5.066, "b": 5.217, "c": 7.421, "alpha": 88.02, "beta": 89.57, "gamma": 88.63}, "sites": [["V", "1a", 0, 0, 0], ["V", "1a", 0.06, 0.9926, 0.4949], ["V", "1a", 0.4739, 0.5205, 0.9287], ["V", "1a", 0.5554, 0.4859, 0.4284], ["O", "1a", 0.108, 0.0105, 0.7086], ["O", "1a", 0.2279, 0.7099, 0.0043], ["O", "1a", 0.2966, 0.7966, 0.4259], ["O", "1a", 0.4189, 0.5094, 0.717], ["O", "1a", 0.6155, 0.5078, 0.2156], ["O", "1a", 0.7329, 0.2344, 0.4998], ["O", "1a", 0.9286, 0.0111, 0.2105], ["F", "1a", 0.2284, 0.3045, 0.4149], ["F", "1a", 0.3212, 0.2081, 0.0077], ["F", "1a", 0.7167, 0.7982, 0.911], ["F", "1a", 0.797, 0.7319, 0.5123], ["F", "1a", 0.8055, 0.3057, 0.917]], "relaxed_in": "r²SCAN+U (U = 1 eV on V)", "starting_structure": "a calculated one from the Materials Project"}, "ground_state": {"method": "r²SCAN+U", "program": "dft", "energy_above_hull_meV_per_atom": 41, "magnetic_order": "antiferromagnetic"}, "notes_on_the_results": {"notes": ["By Löwdin's projections, V2's d orbitals hold 3.13 electrons, and dxy + dx²−y² − (dxz + dyz)/2 − dz² is +0.33, with z along the axis of Vzz; V3's d orbitals hold 3.12 electrons, and dxy + dx²−y² − (dxz + dyz)/2 − dz² is −0.22, with z along the axis of Vzz; V4's d orbitals hold 3.14 electrons, and dxy + dx²−y² − (dxz + dyz)/2 − dz² is +0.34, with z along the axis of Vzz. These counts move charge from anions to cations, so they compare only between sites with like neighbours, and to about 0.03 electron. A positive imbalance makes Vzz more positive, but uneven p orbitals, which aren't counted, often outweigh it.", "Where the asymmetry is near 1, Vzz's sign and axis say little.", "The remaining notes are on the crystal's structure and ground state.", "Another structure of this formula, one from the Materials Project in space group P1 too but with its atoms arranged differently, lies 30 meV per atom below the crystal.", "The electrons with a U may settle in several states, and this is the lowest that a search found in this cell."]}, "run_times": {"this_property": ["r²SCAN+U single point with electric field gradients (32 atoms, 96 k-points, spin-polarised): 2.0 min on 16 vCPUs (Intel Xeon).", "r²SCAN+U single point (32 atoms, 96 k-points, spin-polarised): 2.1 min on 16 vCPUs (Intel Xeon).", "Together these used 66 vCPU-minutes."]}}